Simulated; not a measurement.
{"subject": "Diffusion of one Au adatom on bare NiAl(110)", "series": ["Adatoms on bare NiAl(110), in which the adatom changes", "Au adatoms on bare faces of compounds and semiconductors, in which the substrate changes"], "substrate": "The cell has Al₃₂Ni₃₂ and one adatom, in 11.43 × 9.90 Å at 125°, and is 21.6 Å high. The slab was cut from the bulk crystal, with 4 atomic layers. The lowest 2 are held at the bulk's places. Its lattice constants are r²SCAN+rVV10's. The clean slab was relaxed in each semilocal method, also from one random shake, which found nothing lower by over 0.02 eV.", "method": {"r²SCAN+rVV10": "Plane-wave PAW in the DFT code, with a cutoff of 510 eV (the middle of a smooth one), 3 × 3 k-points centred on Γ, Gaussian smearing of 0.15 eV extrapolated to zero, and a dipole correction. Sites and saddles were run without spin, unless a test of each found a lower magnetic state. Each site and saddle is converged to 0.03 eV/Å on DFT's own forces, and each saddle's DFT curvature along its path is negative or nearly zero, unless a doubt says otherwise. Forces had an SCF tolerance of 1e-6 eV an atom, which is looser than the default. Each energy had the default, and the program's search for lower electronic states.", "rev-vdW-DF2": "Converged in the same way in the same cell, with a cutoff of 420 eV. Its points began at r²SCAN+rVV10's, and it had no search of its own for other sites or paths.", "RPBE": "Converged in the same way in the same cell, with a cutoff of 420 eV. Its points began at r²SCAN+rVV10's, and it had no search of its own for other sites or paths.", "search": "The learned potential PET-OMat-S v1.0.0 and then PET-OMAD-S v1.0.0, corrected to this case's 12 r²SCAN+rVV10 points, proposed the structures. From 5 unlike places it found 3 sites and traced 3 paths between sites. Exchange with the surface's atoms isn't covered. Every energy here is DFT's, but which sites a saddle joins, and the stability of each point in other directions, rest on that corrected potential.", "left_out": "The energies have no zero-point or thermal part, and no spin–orbit coupling. The cell is neutral, and the surface has no defects but those named."}, "known_errors": ["Against 87 measured barriers on flat faces, mostly of metals, r²SCAN+rVV10's median error is 26% (0.08 eV), more often too high than too low, which misses our mark of 20%. Between cases that share an adatom or a substrate and differ by over 0.1 eV, it has the right order in 169 of 186 pairs, with a mean error of 47% of the mean difference. The measurements have errors too, and those of different laboratories sometimes differ severalfold. Only 9 of them aren't on metals (Ge(001), Si(001), TiO2(110), graphene), and there the median error is 31% (0.09 eV), or 26% in PBEsol.", "Against 26 measured adsorption energies of metal atoms, nearly all on metals, r²SCAN+rVV10's median error is 26% (0.53 eV; always guessing the measured median gives 15%), and it binds too strongly in 21. That misses our mark of 10%.", "A harder search from other starts, begun on another potential, was made for 19 random cases of this sort (4 slower ones, on the less symmetric faces above all, had not ended, and may do worse). It changed 1 of 18 barriers by over 0.03 eV (+0.12 eV), and 3 more had a value in only one of the searches. Rearranged structures are only met by chance, and it met one over 0.1 eV below the usual search's lowest in 4 of those cases. In one its lowest site was 0.1 eV (3%) lower.", "Thicker or wider slabs of this sort weren't tried with an adatom."], "meanings": "An adsorption energy is from the clean slab and the free atom, and is negative where the atom binds. A barrier for hopping is the highest saddle on the lowest route that was found from the adatom's lowest site to a copy of it, less that site's energy. A structure counts as rearranged, and not as a site, if an atom of the slab has left its place, or if the adatom lies over 2 Å below where it would touch the slab from above (by covalent radii).", "energies_eV": {"barrier for hopping, in the easiest direction": {"r²SCAN+rVV10": 0.343, "rev-vdW-DF2": 0.287, "RPBE": 0.236}, "adsorption energy": {"r²SCAN+rVV10": -3.654, "rev-vdW-DF2": -3.311, "RPBE": -2.603}}, "agreement_between_methods": ["The barrier for hopping spans 0.107 eV among these 3 methods, or 37% of their mean size.", "The adsorption energy spans 1.051 eV among these 3 methods, or 33% of their mean size.", "They agree on the sign of each energy that more than one of them gives."], "rates_per_second": {"about": "At 25, 100, 250 and 400 °C, for crossing one copy of that saddle from the site that its barrier counts from, by transition-state theory with no tunnelling or recrossing. Every method takes r²SCAN+rVV10's prefactors, which treat the adatom alone, on a held slab, as a quantum harmonic oscillator. The prefactors haven't been checked against measurements, and an error of 0.1 eV in a barrier changes a rate 49-fold at 25 °C and 5.6-fold at 400 °C.", "hopping, in the easiest direction": {"prefactor": "1.2e12, 1.2e12, 1.2e12, 1.2e12 (from vibrations of 1.3, 2.1 and 3.4 THz at the site, and 2.1 and 3.6 THz across the saddle)", "r²SCAN+rVV10": "1.9e6, 2.9e7, 6.1e8, 3.3e9", "rev-vdW-DF2": "1.7e7, 1.6e8, 2.1e9, 8.7e9", "RPBE": "1.3e8, 7.9e8, 6.5e9, 2.1e10", "fastest_over_slowest": "64, 28, 11, 6.3"}}, "routes_in_r²SCAN+rVV10": {"barrier for hopping, in the easiest direction": "Routes of this height span the whole plane. On the corrected potential one of them has 1 move, of 2.9 Å, and advances by (2.9, 0.0) Å."}, "sites_and_saddles_in_r²SCAN+rVV10": {"lowest site": {"nearest_neighbours_A": "2 Ni at 2.50, 2 Al at 2.65", "height_over_the_clean_slab's_outermost_atom_A": 1.72, "most_displaced_atom_of_the_slab": "Ni, by 0.17 Å", "adatom's_Bader_charge_e": -0.75, "adatom's_Hirshfeld_moment_muB": 0.0, "change_in_the_work_function_eV": -0.26, "atoms_around_the_adatom_A": "Au 0.00 0.00 0.00; Ni -1.60 0.00 -1.93; Ni 1.60 0.00 -1.93; Al 0.00 2.02 -1.72; Al 0.00 -2.02 -1.72; Al 0.00 0.00 -3.78; Al -2.90 2.04 -1.72; Al -2.90 -2.04 -1.72; Al 2.90 2.04 -1.72; Al 2.90 -2.04 -1.72"}, "saddle of the hop": {"energy_over_the_lowest_site_eV": 0.343, "nearest_neighbours_A": "1 Al at 2.43, 1 Ni at 2.43", "height_over_the_clean_slab's_outermost_atom_A": 1.87, "most_displaced_atom_of_the_slab": "Al, by 0.12 Å", "adatom's_Bader_charge_e": -0.69, "adatom's_Hirshfeld_moment_muB": 0.0, "change_in_the_work_function_eV": -0.28, "adatom's_rough_share_of_the_motion_along_the_path": 0.96, "atoms_around_the_adatom_A": "Au 0.00 0.00 0.00; Al -0.81 1.23 -1.93; Ni 0.72 -0.98 -2.10; Al 2.08 1.13 -1.83; Ni -2.21 -0.87 -2.04; Al -0.78 -2.93 -1.89; Ni 0.70 3.18 -2.08; Al 2.11 -2.92 -1.88; Al -0.77 -0.88 -3.97; Ni 0.67 1.13 -3.97; Ni 3.54 -0.88 -2.07"}, "other site 1": {"energy_over_the_lowest_site_eV": 0.183, "nearest_neighbours_A": "2 Al at 2.46, 1 Ni at 2.56", "height_over_the_clean_slab's_outermost_atom_A": 1.83, "most_displaced_atom_of_the_slab": "Al, by 0.11 Å", "adatom's_Bader_charge_e": -0.89, "adatom's_Hirshfeld_moment_muB": 0.0, "change_in_the_work_function_eV": -0.26, "atoms_around_the_adatom_A": "Au 0.00 0.00 0.00; Al 1.52 -0.45 -1.88; Al -1.53 -0.45 -1.88; Ni 0.00 1.62 -1.98; Ni 0.00 -2.44 -1.99; Ni 2.91 1.60 -2.03; Ni -2.91 1.60 -2.03; Ni 0.00 -0.43 -3.93"}}, "clean_surface": {"work_function_eV": {"r²SCAN+rVV10": 4.87, "rev-vdW-DF2": 4.87, "RPBE": 4.61}, "top_layer's_d_band_centre_from_the_Fermi_level_eV": {"r²SCAN+rVV10": {"Ni": -1.64}}}, "free_atom": {"moment_muB": {"r²SCAN+rVV10": 1.0, "rev-vdW-DF2": 1.0, "RPBE": 1.0}}, "run_times": ["r²SCAN+rVV10 relaxation of a clean slab (64 atoms): 407 s on 16 vCPUs (AMD EPYC).", "search for sites and paths on the learned potential PET-OMat-S v1.0.0 (65 atoms): 92 s on 8 vCPUs (AMD EPYC).", "r²SCAN+rVV10 single points that steer the search in the DFT code, 2 runs (65 atoms): 9 to 15 s each on one H100.", "search for sites and paths on the learned potential PET-OMAD-S v1.0.0, corrected to the DFT points so far, 2 runs (65 atoms): 101 to 104 s each on 8 vCPUs (AMD EPYC, Intel Xeon).", "r²SCAN+rVV10 points that settle a minimum, and its search for lower states, in the DFT code, 2 runs (65 atoms): 36 to 37 s each on one H100.", "r²SCAN+rVV10 points that settle a saddle, and its search for lower states, in the DFT code (65 atoms): 36 s on one H100.", "r²SCAN+rVV10 single point of a clean slab, with the search for lower states, in the DFT code (64 atoms): 502 s on 16 vCPUs (AMD EPYC).", "r²SCAN+rVV10 states of a free atom in the DFT code (1 atoms): 33 s on 8 vCPUs (AMD EPYC).", "r²SCAN+rVV10 single points for the adatom's vibrations in the DFT code, 2 runs (65 atoms): 21 to 28 s each on one H100.", "rev-vdW-DF2 relaxation of a clean slab, 2 runs (64 atoms): 36 to 160 s each on 16 vCPUs (AMD EPYC).", "rev-vdW-DF2 single point of a clean slab, with the search for lower states, in the DFT code (64 atoms): 246 s on 16 vCPUs (Intel Xeon).", "rev-vdW-DF2 states of a free atom in the DFT code (1 atoms): 17 s on 8 vCPUs (AMD EPYC).", "rev-vdW-DF2 points that settle a minimum, and its search for lower states, in the DFT code, 2 runs (65 atoms): 32 to 35 s each on one H100.", "rev-vdW-DF2 points that settle a saddle, and its search for lower states, in the DFT code (65 atoms): 32 s on one H100.", "RPBE relaxation of a clean slab, 2 runs (64 atoms): 27 to 177 s each on 16 vCPUs (AMD EPYC).", "RPBE single point of a clean slab, with the search for lower states, in the DFT code (64 atoms): 148 s on 16 vCPUs (AMD EPYC).", "RPBE states of a free atom in the DFT code (1 atoms): 9 s on 8 vCPUs (AMD EPYC).", "RPBE points that settle a minimum, and its search for lower states, in the DFT code, 2 runs (65 atoms): 25 to 29 s each on one H100.", "RPBE points that settle a saddle, and its search for lower states, in the DFT code (65 atoms): 30 s on one H100."]}